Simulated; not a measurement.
{"formula": "Ca8Pd2Bi", "space_group": "C2/m", "property": "orbital make-up of the electronic states", "method": {"name": "r²SCAN, with Löwdin's projections of the states", "program": "our DFT code", "known_error": "In our tests on 61 crystals, our DFT code and VASP agreed within 0.05 eV on a centre and 1 point on a share nine times in ten, but another choice of orbitals often changes a share by 10 to 60% of itself, and typically moves a centre by 0.1 eV, or by 0.3 for an early metal's d and 0.7 for a metal's p."}, "notes": ["Our DFT code projects the states on free atoms' orbitals, made orthogonal by Löwdin's method, and our own script averages over energy, so counts and shares are approximate.", "A shell's centre is the mean energy of the middle 80% of its filled states, over all its element's atoms, and its marks are the means around their 10% and 90% points. Its count includes its share of the bonds, so a formally empty shell has one too.", "Energies are from the Fermi level, and states are counted down to −12 eV, or −17 for Bi 6s and Bi 6p. A shell may have gaps between its marks, so its centre is a mean and needn't be a level. Weight in a distant band can pull a mark far out, and the centre too.", "Densities of states are of both spins, and are converged to about 5%, except beside narrow peaks and in dips. Those at the Fermi level are averaged over about 0.1 eV, so beside a steep edge they take in its tail.", "The rest of the states lies in shells that aren't named, such as most elements' outer s, or in no orbital, as between the atoms. Most metals' empty p shells aren't projected on, so their neighbours' counts and shares take in part of that weight.", "The empty d shell of Ca is projected on for the shares, and not for the counts.", "The d shell of Ca is wide enough to take in part of the neighbours' states, so its weight at the Fermi level can be too high.", "These states are calculated without spin–orbit coupling, which would split Bi 6p."], "structure": {"cell": {"a": 9.274, "b": 13.685, "c": 5.672, "beta": 103.72}, "sites": [["Ca", "4g", 0, 0.2436, 0], ["Ca", "4i", 0.3814, 0, 0.2001], ["Ca", "8j", 0.1993, 0.1346, 0.5855], ["Pd", "4h", 0, 0.3141, 0.5], ["Bi", "2a", 0, 0, 0]], "relaxed_in": "r²SCAN", "starting_structure": "a calculated one from the Alexandria database"}, "values": {"filled_shells": {"Pd 4d": {"electrons_per_atom": 9.7, "centre_eV": -3.07, "lower_mark_eV": -3.3, "upper_mark_eV": -2.9}, "Bi 6s": {"electrons_per_atom": 1.9, "centre_eV": -11.02, "lower_mark_eV": -11.1, "upper_mark_eV": -9.2}, "Bi 6p": {"electrons_per_atom": 4.9, "centre_eV": -2.55, "lower_mark_eV": -3.5, "upper_mark_eV": -1.1}}, "states_at_the_fermi_level_per_eV_per_atom": 0.56, "mean_states_per_eV_per_atom_in_ranges_from_the_fermi_level": {"−1.5 to 0 eV": 0.49, "−0.3 to 0 eV": 0.54, "0 to 0.3 eV": 0.52, "0 to 1.5 eV": 0.99}, "shares_at_the_fermi_level_percent": {"Ca 3d": 60, "Bi 6p": 3, "Pd 4d": 2, "the rest": 34}, "states_at_the_fermi_level_per_eV_per_atom_of_its_element": {"Ca 3d": 0.47, "Pd 4d": 0.073, "Bi 6s": 0.017, "Bi 6p": 0.19}}, "ground_state": {"method": "r²SCAN", "program": "our DFT code", "energy_above_hull_meV_per_atom": 91, "magnetic_order": "none"}, "notes_on_the_results": {"notes": ["Within 1.5 eV of the Fermi level the density of states, per eV and atom and averaged over about 0.1 eV, is highest (1.35) at +1.25 eV. Within 1.5 eV of the Fermi level it is lowest (0.34) at the lower end of that range."]}, "run_times": {"this_property": ["Our DFT code, r²SCAN single point with density of states, 2 runs (11 atoms, 175 k-points, 972-point k-mesh for the density of states): 54 to 57 s each on 16 vCPUs (AMD EPYC).", "Of these, the runs added for the analysis of the shells (methods run: r²SCAN) used 15 vCPU-minutes.", "Of these, the runs added for the analysis of the Fermi level (methods run: r²SCAN) used 14 vCPU-minutes.", "A calculation may also rest on runs that weren't added for it."]}}